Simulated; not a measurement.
{"material": "amorphous Co₈₇B₁₃", "nominal_atomic_percent": {"B": 13.0, "Co": 87.0}, "how_its_cells_were_made": "The learned potential PET-OMat-S 1.0 cooled 4 melts of about 100 atoms (starting temperature 2500 to 2600 K) at 70 to 72 K/ps, with its pressure corrected to DFT's, to 45% of their starting temperature, and then to 300 K in a few ps. VASP, in r²SCAN at one k-point, with collinear spin from a ferromagnetic start, then relaxed each glass's atoms and volume at 0 K. So fast a quench leaves more disorder than a real glass has, and the composition may really crystallise or unmix.", "cell": "Number 4 of 4. One cell's values scatter about the glass's.", "atoms_in_the_cell": {"B": 13, "Co": 87}, "structure": {"method": "A learned potential's quench, relaxed in r²SCAN by VASP.", "cubic_cell_side_angstrom": 10.056, "positions_angstrom": {"B": [[1.75, 0.21, 6.81], [6.79, 9.17, 9.16], [2.86, 4.0, 6.25], [8.55, 7.43, 0.67], [5.35, 5.48, 7.28], [10.0, 6.98, 5.8], [4.44, 2.69, 1.19], [4.7, 7.22, 4.94], [8.09, 5.22, 3.24], [2.98, 7.62, 5.24], [7.86, 2.61, 8.33], [7.59, 8.5, 4.37], [5.89, 4.15, 5.76]], "Co": [[5.67, 5.45, 9.38], [1.94, 8.52, 3.45], [6.38, 7.34, 7.92], [8.64, 9.69, 0.25], [2.06, 6.13, 6.35], [0.72, 1.77, 8.02], [5.04, 0.83, 5.39], [4.28, 8.55, 1.76], [8.93, 2.05, 0.06], [2.46, 0.53, 4.81], [6.41, 6.27, 5.7], [7.36, 5.84, 1.57], [8.95, 2.67, 6.6], [4.63, 3.51, 7.25], [6.49, 2.33, 4.04], [10.02, 0.52, 5.91], [8.45, 8.16, 8.58], [0.29, 9.04, 1.81], [2.1, 6.89, 1.58], [3.81, 4.06, 2.78], [7.73, 0.47, 5.22], [0.15, 2.49, 2.05], [9.73, 6.62, 2.23], [5.32, 3.02, 9.41], [5.91, 4.96, 3.7], [8.6, 8.53, 6.29], [2.67, 0.32, 8.64], [2.39, 7.88, 8.23], [1.31, 8.46, 5.98], [9.36, 4.19, 8.4], [5.78, 4.12, 1.5], [0.44, 9.33, 8.24], [3.03, 2.65, 9.04], [0.35, 7.6, 9.99], [4.13, 9.05, 4.07], [0.95, 3.31, 9.93], [1.48, 4.03, 7.67], [7.44, 3.81, 9.99], [4.21, 5.3, 5.55], [7.02, 4.35, 7.6], [1.52, 5.61, 9.62], [2.91, 1.94, 6.74], [8.34, 0.78, 2.42], [8.49, 6.63, 4.49], [6.72, 1.16, 9.35], [4.87, 6.2, 1.67], [4.22, 2.97, 4.86], [3.66, 9.42, 6.62], [7.82, 4.25, 5.08], [6.02, 8.59, 5.56], [3.52, 4.59, 0.44], [2.17, 4.58, 4.44], [9.44, 4.65, 0.96], [2.04, 2.48, 3.52], [2.43, 0.33, 2.2], [4.77, 1.2, 7.95], [0.47, 0.67, 3.52], [4.22, 0.82, 0.42], [3.43, 5.32, 8.16], [6.34, 1.86, 1.54], [4.29, 7.25, 6.97], [1.57, 4.65, 2.04], [2.36, 8.92, 0.35], [6.47, 9.82, 7.32], [0.02, 4.85, 5.93], [1.04, 6.56, 4.16], [3.51, 6.5, 3.5], [6.26, 9.98, 3.41], [0.93, 0.81, 0.24], [3.84, 6.99, 9.82], [7.94, 3.41, 2.4], [2.51, 2.46, 1.3], [0.32, 6.7, 7.82], [9.68, 8.68, 4.13], [4.71, 9.0, 9.01], [1.04, 2.68, 5.59], [4.37, 1.44, 2.96], [6.43, 7.57, 0.31], [8.36, 6.11, 6.91], [6.6, 2.2, 6.54], [6.04, 7.43, 3.33], [9.02, 2.28, 4.27], [6.26, 9.67, 1.11], [8.54, 0.65, 7.9], [8.0, 8.36, 2.36], [8.23, 5.98, 9.33], [9.91, 4.42, 3.62]]}}, "density": {"method": "The volume that VASP's r²SCAN gave after the learned potential's quench.", "known_error": "Against 31 measured amorphous metals it was 3% high on average, and its root-mean-square error in a change was 9%.", "g_per_cm3": 8.6}}